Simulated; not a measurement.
{"material": "amorphous Y₀.₇P₀.₃O₁.₈ on monolayer WSe₂", "family": "amorphous insulators on monolayer channels", "design": {"channel": "WSe2", "host": "Y", "guest": "P", "share": 0.3, "nitrogen": 0}, "what": "band alignment of amorphous Y₀.₇P₀.₃O₁.₈ and monolayer WSe₂, as the mean of 16 stacks", "method": "A stack is periodic, with one perfect trigonal prismatic sheet of 12 formula units between the two faces of a film of the insulator. The film was melted and quenched alone by the learned potential PET-MAD, with every mass set to 25 u, and four hydrogens on each face, which extra anions balance (two H₂O in an oxide). Restraints kept it within 21 Å, the anions apart, and each hydrogen on an anion near its face. That potential, with D3's dispersion, laid the sheet on the film and set the stack's height. Then r²SCAN+rVV10 relaxed its atoms for up to about eight steps at Γ, and r²SCAN at one other k-point lined up the sheet and the film's middle by the potentials at their atoms. The insulator's edges are medians over 6 cells of the glass alone, which PET-MAD quenched and r²SCAN relaxed. They are from PBE0 with 1/ε∞ of exact exchange, in one snapshot of PET-MAD's zero-point and 300 K vibrations. The sheet is cut from the 2H crystal, as r²SCAN+rVV10 relaxes that. Its edges are the free sheet's in HSE06, each moved as spin–orbit coupling moves r²SCAN's. The code is our DFT code, but for the crystal, the spin–orbit shifts and the glass's ε∞, which are VASP's. The optical permittivity is from r²SCAN in VASP.", "check_against_measurements": {"summary": "This method failed its check, against 20 barriers for holes by photoemission on MoS₂ and WS₂ of one or more layers. A change of insulator was 1.31 eV off (root mean square), where 0.5 was allowed and predicting no change gives 1.28. The values were 1.0 eV off, and the worst, one each of TiO₂ and ZnO, 2.5 eV. Three changes of channel on silica were 0.95 eV off, against 0.57. Six conduction edges by internal photoemission were from 0.4 eV too low to 1.4 eV too high. These figures are from before hydrogen was tethered to the anions in the melt. The channel's gap, which the barrier for electrons subtracts, is unchecked, as are the density, the permittivity and the bonds.", "properties": {}}, "caveats": ["The barriers rest on the dipoles of the film's faces, which the potential and the assumed amount of hydrogen set, and the standard errors leave that out. The potential feels no long-range field, and nothing keeps a film unpolarised. So a stack's barriers are for the film's middle, between faces whose own can differ by 2 eV. An insulator that is grown on a sheet may meet it quite differently, and its screening of the sheet's gap isn't included.", "A stack has a gap if r²SCAN gives it over 0.3 eV at its one k-point. The others are averaged in, and the mean is unsound if they are the majority.", "By our own rule, a cell is partly crystallised if its cations' strongest Bragg peak is over half a perfect crystal's. Glassy ones have 0.15 to 0.4 of it, and some lie between.", "The hybrid's gaps of these glasses can miss those of real films by about 2 eV either way. Silica's is 9.9 eV against a measured 8.9 (Afanas'ev and Stesmans, 2000).", "The quick quench leaves defects in some films, such as molecules of water, or silicon with under four anions."], "percent_of_stacks_with_a_gap": 81.25, "channel_gap_ev": 1.763, "values": {"electron_barrier_ev": 3.003, "hole_barrier_ev": 2.295, "insulator_gap_ev": 7.06, "density_g_cm3": 4.245, "optical_permittivity": 3.169}, "standard_errors_of_sampling": {"electron_barrier_ev": 0.163, "hole_barrier_ev": 0.159, "insulator_gap_ev": 0.112, "density_g_cm3": 0.037, "optical_permittivity": 0.023}, "standard_deviation_between_stacks_ev": 0.593, "with_the_glass_edges_from": {"r2scan": {"electron_barrier_ev": 2.275, "hole_barrier_ev": 0.887}, "hse06": {"electron_barrier_ev": 2.575, "hole_barrier_ev": 1.63}, "dielectric_dependent_pbe0_at_rest": {"electron_barrier_ev": 3.138, "hole_barrier_ev": 2.425}}, "partly_crystallised_but_counted_with_the_rest": {"stacks": "0 of 16", "cells_of_the_glass": "0 of 6"}, "estimate_for_four_sheets": {"how": "No such stack was calculated. Four free sheets' edges are placed by the potentials at their outermost sheet's atoms, in the monolayer's line-up. They are from a 6×6 k-mesh, which can widen the gap by about 0.1 eV.", "electron_barrier_ev": 3.119, "hole_barrier_ev": 2.352, "channel_gap_ev": 1.59}, "definitions": "The barrier for holes is the channel's valence edge less the insulator's, and that for electrons is the insulator's conduction edge less the channel's. By our own rule, the glass's valence edge passes over one filled level for every 20 anions, which in oxides usually puts it 0.2 to 0.7 eV under the highest, and with nitrogen can put it further. Its conduction edge passes over up to as many empty levels that are spread over fewer than ten atoms.", "run_times": ["r²SCAN and HSE06 on the channel in our DFT code, 2 runs (3 to 12 atoms): 24 to 45 s each on 16 vCPUs (AMD EPYC, Intel Xeon).", "melt, quench and vibrations of the glass with PET-MAD, 6 runs (101 atoms): 1,452 to 2,289 s each on 4 vCPUs (AMD EPYC).", "r²SCAN relaxation of the glass in our DFT code, 6 runs (101 atoms): 129 to 437 s each on 16 vCPUs (AMD EPYC).", "levels of the glass in our DFT code, once with HSE06 and twice with dielectric-dependent PBE0, 6 runs (101 atoms): 184 to 382 s each on 16 vCPUs (AMD EPYC).", "melt and quench of the film with PET-MAD, 16 runs (135 atoms): 2,142 to 3,860 s each on 4 vCPUs (AMD EPYC).", "relaxation of the sheet on the film with PET-MAD and D3, 16 runs (171 atoms): 523 to 756 s each on 4 vCPUs (AMD EPYC).", "r²SCAN+rVV10 relaxation of the stack in our DFT code, 16 runs (171 atoms): 76 to 296 s each on 16 vCPUs (AMD EPYC, Intel Xeon)."]}